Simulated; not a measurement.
{"formula": "Rb3Mn2H9", "space_group": "R-3c", "property": "refractive index and optical absorption", "method": {"name": "r²SCAN by independent particles, moved to HSE06's gap, without excitons, local fields, phonons or spin–orbit coupling", "program": "dft", "known_error": "We have no test on magnets, and in our tests on 54 other crystals with direct gaps over 1.2 eV, it missed the refractive index measured below the gap by 3% on average."}, "notes": ["In a magnet one shift for all transitions is crude, and those within an ion's own shell, which colour many such crystals, are missing.", "The onsets share the error of HSE06's gap. In our tests on 44 magnetic insulators of 3d metals, HSE06 missed the measured gap, mostly an edge of absorption, by 0.7 eV on average, and was usually too wide.", "The remaining notes are on the crystal's structure and ground state.", "r²SCAN can choose the wrong magnetic order, or give one to a crystal that really has none."], "caution": "Some of these results are doubtful; see the notes after them.", "values": {"refractive_index_at_long_wavelengths": 1.86, "electronic_permittivity": 3.47, "refractive_index_at_589_nm": 2.05, "refractive_index_at_589_nm_by_polarisation": {"across c": 1.82, "along c": 2.44}, "birefringence_at_long_wavelengths": 0.312, "birefringence_at_589_nm": 0.615, "abbe_number": null, "onset_of_direct_absorption_at_1_per_μm_eV": 2.53, "onset_above_band_gap_eV": 0.0, "onset_of_direct_absorption_at_10_per_μm_eV": 2.61, "direct_absorption_at_589_nm_per_μm": 0, "efficiency_of_an_ideal_solar_cell_0.5_μm_thick_by_direct_absorption_percent": 11.8}, "structure": {"cell": {"a": 10.37, "c": 14.552}, "sites": [["Rb", "18e", 0.346, 0, 0.25], ["Mn", "12c", 0, 0, 0.1579], ["H", "18e", 0.8865, 0, 0.25], ["H", "36f", 0.0046, 0.1519, 0.3922]], "relaxed_in": "r²SCAN", "starting_structure": "a calculated one from the Alexandria database"}, "ground_state": {"method": "r²SCAN", "program": "dft", "energy_above_hull_meV_per_atom": 7, "magnetic_order": "antiferromagnetic"}, "notes_on_the_results": {"notes": ["Every transition is moved up by 0.74 eV, which makes the least direct gap 2.53 eV, as in HSE06. That is also its band gap.", "The transition across r²SCAN's least direct gap is weak: its Kane energy 2|p|²/m is 0.10 eV, as a mean over polarisations (0.01 across c and 0.29 along c). The first transition at that point whose mean Kane energy is 1 eV or more lies 0.98 eV higher. But absorption is strong just above that gap, so the transition across the least direct gap doesn't describe the edge.", "Some polarisation reaches 1 per μm at 2.53 eV, and at 2.65 eV all of them do, a spread of 0.12 eV. By axis, it is first reached at 2.60 eV across c and 2.53 eV along c.", "Up to 10 eV, the mean ε₂, smoothed by 0.1 eV, has peaks of 2.8 at 3.0 eV, 2.4 at 5.1 eV, 3.6 at 5.9 eV and 3.9 at 6.9 eV.", "The mean index rises by 0.5356 from 656 to 486 nm, for an Abbe number of 2.0, which doesn't count, since the crystal absorbs at or near those wavelengths.", "Sunlight (AM1.5G) offers 5.9 mA/cm² above the band gap of 2.53 eV, of which a film 500 nm thick on a mirror, with no reflection at its front, absorbs 5.8. With only the radiative loss of a perfect absorber with that gap, a film's efficiency would be 11.8%.", "The order of its spins splits polarisations that the given structure makes alike, so the spread of the onsets is unsure, and the birefringence may owe something to that order.", "The remaining notes are on the crystal's structure and ground state.", "Without a U, the gap in r²SCAN of a compound with moments on an open d shell can be several times too narrow."]}, "run_times": {"this_property": ["HSE06 single point with band energies (56 atoms, 12 k-points, bands at 7 k-points, spin-polarised): 3.0 min on 32 vCPUs (Intel Xeon).", "r²SCAN single point with independent-particle optics (56 atoms, 54 k-points, 356 bands, k·p interpolation between the k-points, spin-polarised): 5.6 min on 16 vCPUs (Intel Xeon).", "r²SCAN single point with independent-particle optics (56 atoms, 54 k-points, 1 k-point for the optics, 122 empty bands, spin-polarised): 89 s on 16 vCPUs (Intel Xeon).", "Together these used 3.5 vCPU-hours."]}}